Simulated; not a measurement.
{"formula": "KLiHfCl6", "space_group": "P-31c", "property": "lattice thermal conductivity", "of": {"temperature_K": 600}, "method": {"name": "the phonons' Boltzmann equation with three-phonon, four-phonon and isotope scattering, and wave-like tunnelling between branches, on forces from r²SCAN+rVV10", "program": "The DFT code, phono3py 4.13 and FourPhonon 1.3, with our own scripts for the force constants", "known_error": "In our tests near 300 K, some in PBEsol, crystals that were too anharmonic for this method or had imaginary modes came out at 0.3 to 4 times the measured value."}, "notes": ["The crystal is taken as perfectly ordered, and any mixing of its elements on one kind of site, as in a solid solution, would usually lower the conductivity, and greatly if their masses differ widely.", "Wavevectors q are in the reciprocal axes of the conventional cell.", "The values leave out spin–orbit coupling.", "The remaining notes are on the crystal's structure and ground state.", "The gap of a halide in r²SCAN+rVV10 is typically 25 to 35% too narrow, by our tests."], "caution": "Some of these results are doubtful; see the notes after them.", "structure": {"cell": {"a": 6.496, "c": 13.368}, "sites": [["K", "2b", 0, 0, 0], ["Li", "2c", "1/3", "2/3", 0.25], ["Hf", "2d", "2/3", "1/3", 0.25], ["Cl", "12i", 0.0109, 0.3745, 0.6439]], "relaxed_in": "r²SCAN+rVV10", "starting_structure": "a calculated one from the Alexandria database"}, "values": {"conductivity_W_per_m_K": null}, "ground_state": {"method": "r²SCAN+rVV10", "program": "dft", "energy_above_hull_meV_per_atom": 18, "magnetic_order": "none"}, "notes_on_the_results": {"notes": ["The conductivity isn't settled, since in displacements as large as thermal motion's at 600 K the cubic forces are 32.7% of the harmonic ones, and we trust force constants of the lattice at rest only up to 30%. The fitted force constants give no imaginary phonon.", "Its phonons' widths are on average 41.4% of their frequencies, counting none as over 100%, where we trust this perturbation theory only up to 8%. Without four-phonon scattering, whose calculated rates are unsure once they are so high, the mean width would be 23.2%. The solution itself came to 0.47 W/(m K), as a mean over directions. That and the figures below may be far off, and count as no values. In our tests, crystals that were too anharmonic mostly came out at 0.4 to 0.9 times their measured conductivities, but CuI at 4 times. The force constants were fitted to the forces in 78 randomly displaced supercells, with Born charges found by perturbation theory with r²SCAN.", "By direction, the solution came to 0.50 W/(m K) in the plane of a and b, and 0.42 along c.", "The heat capacity is 1.50 MJ/(m³ K). In displacements as large as classical thermal motion's, the cubic forces are 33% of the harmonic ones. The strongest bonds set that figure, which says little of a loosely held atom. Over all the modes, most of which carry little heat, the phonons' widths are on average 41.4% of their frequencies, and would be 23.2% without four-phonon scattering. Four-phonon collisions make 36% of the scattering of those that carry the heat.", "Half of the heat is carried by phonons below 25 cm⁻¹, and nine tenths below 126, in a spectrum that reaches 353. Half is carried by free paths of over 1.2 nm, in modes that hold 1.1% of the heat capacity. Half is carried by phonons that are faster than 1.6 km/s, and half by those that live longer than 0.72 ps. These medians follow whichever modes still carry the heat, so more scattering can raise them.", "By frequency, in steps of 20 cm⁻¹ from zero, the shares of the heat are 39, 28, 10, 6, 4, 3, 3, 2 and 1%, with 5% above 180. By branch, counted from the lowest at each wavevector, the first 6 carry 14, 28, 13, 7, 5 and 7%, and the other 48 together 27%.", "These are the 8 modes with the largest shares of the heat on this mesh of 405 wavevectors, each with its number of equivalent wavevectors, its frequency, speed and lifetime, and their joint share: branch 2 at q = (1/9, 0, 1/5), ×12, 14 cm⁻¹, 2.3 km/s, 5.2 ps, 11.5%; branch 2 at q = (1/9, 0, 0), ×6, 15 cm⁻¹, 2.2 km/s, 5.1 ps, 6.4%; branch 3 at q = (1/9, 0, 0), ×6, 22 cm⁻¹, 3.3 km/s, 1.7 ps, 4.8%; branch 1 at q = (1/9, 0, 1/5), ×12, 11 cm⁻¹, 1.6 km/s, 3.6 ps, 3.8%; branch 2 at q = (1/9, 0, 2/5), ×12, 19 cm⁻¹, 2.0 km/s, 1.8 ps, 2.4%; branch 4 at q = (1/9, 0, 1/5), ×12, 26 cm⁻¹, 1.9 km/s, 1.2 ps, 2.0%; branch 2 at q = (0, 0, 1/5), ×2, 9 cm⁻¹, 1.8 km/s, 8.3 ps, 1.8%; branch 1 at q = (0, 0, 1/5), ×2, 9 cm⁻¹, 1.8 km/s, 8.3 ps, 1.8%. The modes nearest Γ also stand for the longer waves that the mesh misses, so their shares, and those of the lowest frequencies, depend on the mesh. The four-phonon rates are sampled at random, so the lifetime and share of a mode that is scattered mostly that way can be far off.", "It would be 15% higher without four-phonon scattering, the same with one isotope of each element, and the same by relaxation times, which treat every collision as resisting the flow. Tunnelling between modes gives 81% of it, or 0.38 W/(m K), which is left out of the shares of the heat above. Our own correction for the longest sound waves, which phono3py's mesh samples poorly, gives 3% of the conductivity. In grains of 100 nm, whose walls scatter every phonon, it is 0.47 W/(m K), or 100% as much. That includes 0.38 W/(m K) of tunnelling, which was calculated again with the walls' scattering added to the modes' widths. Of the heat in those grains, tunnelling aside, half is carried below 26 cm⁻¹ and nine tenths below 129, and the lowest three branches carry 53%. With tunnelling, the conductivity within such a grain is 0.49 W/(m K) along a, 0.49 along b and 0.42 along c. Tunnelling isn't calculated again for the mean values without four-phonon scattering and with one isotope of each element, but is held at 0.38 W/(m K).", "By the fitted force constants, the lowest optical mode at Γ is 30 cm⁻¹, moving the atoms mostly perpendicular to c, with 55% of its kinetic energy on Cl and 44% on Hf; and the lowest mode of the waves that double the cell, at M, is 13 cm⁻¹, with 68% of its kinetic energy on Cl and 30% on Hf. Under 40 cm⁻¹ the fit can be off by tens of cm⁻¹, and can hide a weak instability. A mode can be low because its atoms are heavy, so these shares needn't show which atom is held most loosely.", "At 600 K its phonons are strongly damped. Heat then also shifts their frequencies, which is left out, and can change the value by a third or more.", "In its harmonic spectrum, by frozen waves, a mode at Γ or on the zone's boundary is too soft, beside the calculation's noise, to be sure of its frequency or that it's real."]}, "run_times": {"this_property": ["Drawing of randomly displaced supercells: 1 s on 4 vCPUs (Intel Xeon).", "r²SCAN+rVV10 single point, 68 runs: from 5 s (54 atoms, 4 k-points) to 34 s (90 atoms, 2 k-points) on 16 vCPUs, summing to 18 min.", "r²SCAN+rVV10 single point, 14 runs (54 atoms, 2 k-points): 21 to 32 s each on 4 vCPUs (Intel Xeon), summing to 6.3 min.", "r²SCAN DFPT permittivity and Born charges with their ground state (18 atoms, 32 k-points, further k-points of its own for the field's response): 16 s on 16 vCPUs (Intel Xeon).", "phono3py and FourPhonon, phonon Boltzmann transport with three-phonon scattering and randomly sampled four-phonon processes, after a fit of force constants to given forces (18 atoms, 405 three-phonon q-points): 4.0 min on 16 vCPUs (AMD EPYC).", "Together these used 6.2 vCPU-hours."]}}